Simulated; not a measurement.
{"formula": "Ni7Zn2Ga3", "space_group": "Fmmm", "property": "electric field gradients and quadrupole couplings", "method": {"name": "r²SCAN", "program": "our DFT code", "known_error": "In our tests on 74 crystals, 83 quadrupole couplings of various elements lay typically 10% from the measured ones, and within 25% four times in five, though small ones can be far off."}, "notes": ["The gradients are for atoms at rest. Vzz is the tensor's principal value of largest size. A coupling is the size of eQVzz/h, for the isotope's tabulated quadrupole moment Q (Stone, IAEA, INDC(NDS)-0833, 2021). A site's number counts its element's sites in the structure's order."], "caution": "Some of these results are doubtful; see the notes after them.", "structure": {"cell": {"a": 5.294, "b": 6.564, "c": 15.89}, "sites": [["Ni", "4a", 0, 0, 0], ["Ni", "8f", 0.25, 0.25, 0.25], ["Ni", "16j", 0.25, 0.25, 0.0821], ["Zn", "8i", 0, 0, 0.3325], ["Ga", "4b", 0, 0, 0.5], ["Ga", "8i", 0, 0, 0.1613]], "relaxed_in": "r²SCAN", "starting_structure": "a calculated one from the Alexandria database"}, "values": {"sites": {"Ni1": {"Vzz_1e21_V_per_m2": -1.79, "asymmetry": 0.02, "isotope": "61Ni", "quadrupole_coupling_size_MHz": 7.02, "highest_NQR_line_MHz": 3.51}, "Ni2": {"Vzz_1e21_V_per_m2": 2.28, "asymmetry": 0.32, "isotope": "61Ni", "quadrupole_coupling_size_MHz": 8.93, "highest_NQR_line_MHz": 4.54}, "Ni3": {"Vzz_1e21_V_per_m2": 1.81, "asymmetry": 0.56, "isotope": "61Ni", "quadrupole_coupling_size_MHz": 7.09, "highest_NQR_line_MHz": 3.73}, "Zn": {"Vzz_1e21_V_per_m2": -1.94, "asymmetry": 0.07, "isotope": "67Zn", "quadrupole_coupling_size_MHz": 5.73, "highest_NQR_line_MHz": 1.72}, "Ga1": {"Vzz_1e21_V_per_m2": 2.5, "asymmetry": 0.21, "Vzz_axis": "along c (towards a neighbouring Zn)", "isotope": "69Ga", "quadrupole_coupling_size_MHz": 10.3, "highest_NQR_line_MHz": 5.2}, "Ga2": {"Vzz_1e21_V_per_m2": 1.75, "asymmetry": 0.79, "Vzz_axis": "along a (towards a neighbouring Zn)", "isotope": "69Ga", "quadrupole_coupling_size_MHz": 7.25, "highest_NQR_line_MHz": 3.99}}}, "ground_state": {"method": "r²SCAN", "program": "our DFT code", "energy_above_hull_meV_per_atom": 17, "magnetic_order": "none"}, "notes_on_the_results": {"notes": ["By Löwdin's projections, Ga1's p orbital along the axis of Vzz holds 0.94 electrons, and the two across it 0.94 each on average; Ga2's p orbital along the axis of Vzz holds 0.97 electrons, and the two across it 0.98 each on average. These counts move charge from anions to cations, so they compare only between sites with like neighbours, and to about 0.03 electron. In our tests an imbalance of under 0.2 electron followed the gradient poorly.", "The gradient at Ni1, Ni2 and Ni3 is less sure than the known error says. In our repeats of gradients over 0.3 × 10²¹ V/m² that passed our other checks, our DFT code's and VASP's sizes differed by over a quarter at 17 of 48 sites of Ni and 12 of 44 of Ir, against 4% of all others.", "At Ni1, Ni2, Ni3 and Zn, a coarser mesh of k-points may change the gradient by up to a quarter, or by 0.04 × 10²¹ V/m² where it is small."]}, "run_times": {"this_property": ["Our DFT code, r²SCAN single point with electric field gradients, 2 runs (12 atoms): 22 s (768 k-points) and 30 s (1,440 k-points) on 16 vCPUs.", "Our DFT code, r²SCAN single point (12 atoms, 768 k-points): 22 s on 16 vCPUs (AMD EPYC).", "Together these used 20 vCPU-minutes."]}}